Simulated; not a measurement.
{"formula": "NdPtGe2", "space_group": "Immm", "property": "plasma frequency and Fermi velocity", "method": {"name": "r²SCAN", "program": "Our DFT code and BoltzTraP2 26.3.1", "known_error": "In our tests on 28 metals, its plasma frequencies missed the measured ones by 13% in the median and were mostly too high, most of all in the magnets Fe and FeSn, at 1.7 and 2.6 times the measured."}, "notes": ["BoltzTraP2 interpolated the bands from 793 irreducible k-points. The sums over the Fermi surface are at 300 K, without spin–orbit coupling. The plasma frequency is Drude's, unscreened. All electrons are taken to have one mean free path λ, which isn't calculated. Correlations that make electrons heavier are left out.", "The remaining notes are on the crystal's structure and ground state.", "Nd is calculated as trivalent, with its 4f electrons held in the core, so their moment and levels are left out. Its PAW file is pslibrary's, regenerated with an added f projector that was set by agreement with VASP.", "The ground state's values with spin–orbit coupling are our DFT code's without it, plus the changes that VASP finds in r²SCAN, since our DFT code can't add it with our PAW files that hold 4f electrons in the core."], "caution": "The crystal's structure or ground state is in some doubt; see the notes after the results.", "structure": {"cell": {"a": 4.432, "b": 8.806, "c": 16.556}, "sites": [["Nd", "4g", 0, 0.2422, 0], ["Nd", "4i", 0, 0, 0.2025], ["Pt", "8l", 0, 0.2461, 0.3505], ["Ge", "4i", 0, 0, 0.4264], ["Ge", "4j", 0.5, 0, 0.0742], ["Ge", "8l", 0, 0.3493, 0.1989]], "relaxed_in": "r²SCAN", "starting_structure": "a calculated one from the Materials Project"}, "values": {"plasma_frequency_eV": 3.39, "rms_fermi_velocity_1e5_m_per_s": 5.44, "resistivity_times_mean_free_path_1e-16_ohm_m2": 25.3, "lowest_plasma_frequency_eV": 2.46, "highest_plasma_frequency_eV": 4.01, "resistivity_times_mean_free_path_along_best_axis_1e-16_ohm_m2": 19.1, "resistivity_times_mean_free_path_along_worst_axis_1e-16_ohm_m2": 42.0}, "ground_state": {"method": "r²SCAN", "program": "our DFT code", "energy_above_hull_meV_per_atom": 0, "magnetic_order_without_4f_moments": "none"}, "notes_on_the_results": {"notes": ["The plasma frequency is 4.01 eV along a, 3.51 along c and 2.46 along b, with a root mean square of 3.39. On their own k-mesh, these sums have 0.30 states per eV and atom at the Fermi level.", "The resistivity times λ is 19.1 × 10⁻¹⁶ Ω m² along a, 23.7 along c and 42.0 along b, with a harmonic mean of 25.3.", "The remaining notes are on the crystal's structure and ground state.", "Learned potentials relaxed some other structures of this formula and put them higher, and DFT didn't calculate them, so one may still be lower."]}, "run_times": {"this_property": ["Our DFT code, r²SCAN single point with band energies, 7 runs (16 atoms, 135 k-points): from 14 s (bands at 60 k-points) to 57 s (bands at 320 k-points) on 16 vCPUs (AMD EPYC), summing to 4.6 min.", "BoltzTraP2, band interpolation and Boltzmann transport, 4 runs (16 atoms, 6 bands): from 5 s (60 irreducible k-points) to 11 s (793 irreducible k-points) on 4 vCPUs (AMD EPYC), summing to 29 s.", "Together these used 76 vCPU-minutes."]}}